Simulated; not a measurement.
{"defect": "C in place of Si", "place": "1.7 Å into the amorphous SiO₂ from interface 1, the Si face, (0001), of 4H-SiC under SiO₂", "stack": "SiO₂ on the polar faces of 4H-SiC", "series": ["C on the Si site of amorphous SiO₂ in a stack of SiO₂ on the polar faces of 4H-SiC, by its depth at interface 1, the Si face, (0001), of 4H-SiC under SiO₂"], "model": "The clean cell has 282 atoms and is 11.1 × 11.1 Å in the plane. It repeats 15 Å of 4H-SiC and 11 Å of amorphous SiO₂, with no vacuum. In the plane the 4H-SiC has r²SCAN's lattice constant (a = 3.078 Å). The film is one small, fully bonded network of about 2.2 g/cm³, which stands in for the glass. Interface 1 has 11 Si–O bonds to the film, with one C adatom on three Si. Interface 2 has eight C–Si and three C–O bonds to the film. The cell is one of 48 networks that were annealed by switching bonds under a model of springs, with eight H atoms on chosen sorts of site. The learned potential PET-MAD relaxed the lowest, and r²SCAN chose among eight for a low energy, a clean gap, a small field in the channel and a usual density. The cell was aged until 47 anneals and pushes with PET-MAD proposed nothing that r²SCAN put 0.01 eV lower. r²SCAN then relaxed its atoms and its period. A real interface has many local structures, and this is only one.", "method": "Plane-wave PAW DFT in our DFT code, with waves that fade out about a cutoff of 510 eV and end at 561, the one k-point (¼, ¼, ¼) and 0.01 eV of Gaussian smearing. The meta-GGA r²SCAN and the screened hybrid HSE06 each relaxed all the atoms, at a fixed lattice. The learned potential PET-MAD, which knows no charge, relaxed 48 starts near this site and proposed 15 forms. Rough neutral single points, and then the relaxed states' orbitals, suggested which charges could be stable with the Fermi level between about -1.6 and 4.7 eV on HSE06's scale below. No charge past ±4 was tried, nor past ±2 in a cell that differs from the clean one only by an O atom or an added H. r²SCAN relaxed the likeliest forms, and some that were built by rule, with the charge +4, +3, +2, +1, 0 or −1. In each charge that it held, it also relaxed any new form among the lowest two that another learned potential found from those forms and 32 or more distortions. That search had two rounds, whose starts and forms are counted together, repeats included. The second had more and other distortions, and handed up to twice as many forms to r²SCAN. HSE06 relaxed the lowest of them and further starts, with the charge 0 or −1. Each charge's lowest state was then solved again, in every functional, with a free spin and a search for lower electronic states. A charge counts only if it stays at the defect. Its periodic images are removed by this study's own solution of Komsa and Pasquarello's model, with a Gaussian charge and a fitted dipole between layers of calculated permittivity, lined up at the far atoms. As a check, HSE06 relaxed each state again in a cell of twice the area, without that search. A layer's band edges are calculated apart, in the same functional on a k-mesh, and lined up by the potential at its inner atoms. They are the bulk material's, and lack a thin layer's confinement, though a monolayer's are those of the lone sheet. A crystal's have r²SCAN's shift from spin–orbit coupling, which nothing else has, and a glass's lie in the tails of its bands. No energy has vibrations or temperature.", "known_errors": "Against 10 measured levels of dangling bonds at Si and SiC under SiO₂, HSE06 was 0.58 eV off on average (28% of the gap). That failed our check, as it did no better between like cases than predicting no change. On Si its +1/0 levels were on average 0.31 eV too low (28%), and its 0/−1 levels 0.13 eV too high (12%). On SiC those of a C adatom over a second-layer C, which may not be the measured centre, were 2.01 eV too high (62%). On the hollow site, which was tried afterwards, its +1/0 level was 0.43 eV too low (13%), and its 0/−1 level 0.92 eV too high (28%). Against 46 measured levels of main-group defects in bulk crystals, placed in the middle of such stacks' channels, HSE06 gave a value for 43, and was 0.13 eV off on average (7% of the gap). That missed our marks, but beat predicting no change between like cases. Against 24 measured levels of transition metals placed likewise, HSE06 was 0.18 eV off on average (13% of the gap). That passed our check. Against 9 measured levels in insulators, which are less surely assigned, HSE06 gave a value for 7, and was 0.54 eV off on average (8% of the insulator's calculated gap), mostly too low. That missed our marks, but beat predicting no change between like cases. Against 36 measured valence offsets at insulators, HSE06 was 0.73 eV off on average (36% of their size), mostly too low. That missed our marks, but beat predicting no change between like cases. HSE06's isotropic hyperfine couplings were a median of 22% from 9 measured ones. That missed our marks, but beat predicting no change between like cases. This stack's HSE06 barrier for holes from 4H-SiC into amorphous SiO₂, at its (0001) face, is 0.64 eV (23%) under the median of 4 laboratories' measurements, which span 1.1 eV. This stack's HSE06 barrier for electrons from the valence edge of 4H-SiC into amorphous SiO₂, at its (0001) face, is 0.72 eV (12%) under one laboratory's measurement. A 4×4 k-mesh moved r²SCAN's formation energies of seven defects by up to 0.03 eV (about 1%) in a stack on Si that is 12 Å wide, and a Si vacancy's by 0.18 eV (about 5%) in one of 11 Å. The search for forms had one round unless the method says two, and it can miss a lower one, above all in a glass. After one round, a harder search put some charge over 0.1 eV lower in r²SCAN in 18 of 70 random defects, by 0.55 eV on average (19% of those formation energies) and up to 1.3. After two, a third round did so in 8 of 50 others, by 0.47 eV on average (23% of those formation energies) and up to 1.0. A state with fewer than two unpaired electrons had our DFT code's light search for lower electronic states, and its standard one lowered none of 180 such states. In 139 defects, VASP's r²SCAN levels on the same structures differed by 0.02 eV on average (0.8% of the first layer's HSE06 gap).", "notes": ["None of the other charges that were tried gave HSE06 a deep level in that range. This cell can't show a shallow level.", "The defect may have further levels in its own layer's wider gap, since a charge whose orbital lies in the bands of 4H-SiC can't be kept on it here."], "conventions": "Edges, levels and orbitals count from each functional's own valence edge of 4H-SiC, where that layer comes nearest to the defect. A formation energy has the Fermi level there, and exchanges atoms with graphite and Si. A solid element has its r²SCAN structure, a dense k-mesh, and no spin unless it's Cr, Mn, Fe, Co or Ni. Atoms keep their numbers in the clean stack. The near atoms' places count from the defect's centre, with z across the layers. Each is at its periodic image nearest that, so a bond may cross the cell's edge. An IAO charge is an atom's charge in our DFT code's intrinsic atomic orbitals.", "the_site_in_the_clean_stack_in_HSE06": {"atoms": [{"atom": "Si205", "bonds_angstrom": ["O 1.611", "O 1.615", "O 1.618", "O 1.626"], "bond_angles_degrees": [101.9, 107.2, 108.1, 108.5, 114.1, 116.5], "iao_charge": 1.79}]}, "band_edges_eV": {"HSE06": {"4H-SiC": {"valence": 0.0, "conduction": 3.13}, "amorphous SiO₂": {"valence": -2.25, "conduction": 5.22}}, "HISS": {"4H-SiC": {"valence": 0.0, "conduction": 3.67}, "amorphous SiO₂": {"valence": -2.62, "conduction": 5.93}}, "TASK": {"4H-SiC": {"valence": 0.0, "conduction": 2.96}, "amorphous SiO₂": {"valence": -2.08, "conduction": 6.41}}, "r²SCAN": {"4H-SiC": {"valence": 0.0, "conduction": 2.6}, "amorphous SiO₂": {"valence": -1.83, "conduction": 4.54}}, "G₀W₀ from HSE06, in the bulk crystal, on HSE06's scale, with no like correction to the defect's levels": {"known_error": "G₀W₀'s edges aren't shown to be better than the hybrids'. It has no vertex terms or vibrations, its gap of Si is 1.41 eV, or 26% over the 1.12 measured at room temperature, and a start from r²SCAN made seven crystals' gaps 6 to 15% narrower.", "4H-SiC": {"valence": -0.68, "conduction": 3.01}}}, "lowest held charges as the Fermi level rises through the gap of 4H-SiC": {"HSE06": ["0"], "HISS": ["0"], "TASK": ["0"], "r²SCAN": ["0"]}, "charge_states": [{"charge": "0", "formation_energy_eV": {"HSE06": 5.79, "HISS": 6.12, "r²SCAN": 6.14}, "in_HSE06": {"net_spin_moment_mu_B": 0, "atoms": [{"atom": "C283", "bonds_angstrom": {"O224": 1.375, "O230": 1.382, "O248": 1.39, "O257": 1.401}, "bond_angles_degrees": [105.0, 108.2, 108.8, 110.2, 110.8, 113.5], "iao_charge": 0.78}], "new_bonds_angstrom": {"O224–C283": 1.37, "O230–C283": 1.38, "O248–C283": 1.39, "O257–C283": 1.4}, "largest_move_of_a_host_atom_angstrom": {"within 5 Å": 0.44, "beyond": 0.18}, "included_correction_for_periodic_images_eV": 0.0, "near_atoms_angstrom": {"C283": [0.0, 0.0, 0.0], "O224": [1.01, 0.32, 0.88], "O230": [0.33, -1.11, -0.75], "O248": [-1.08, -0.33, 0.81], "O257": [-0.33, 1.12, -0.78], "Si188": [0.65, 0.14, 2.51], "Si211": [-2.59, 0.29, 0.63], "Si170": [0.23, -1.42, -2.39], "Si173": [-0.54, 1.38, -2.42], "H189": [-0.39, 1.04, 2.98], "C158": [0.72, 0.21, -3.1], "O274": [0.35, -1.41, 2.85], "O226": [-3.12, -0.38, -0.74], "O264": [-2.57, 1.89, 0.67], "H182": [3.61, -0.42, -0.16], "Si176": [2.54, 0.56, -2.57], "O235": [-0.54, 3.36, 1.42]}}, "change of HSE06's formation energy in a cell of twice the area, eV": 0.0, "higher_forms_without_the_electronic_search": {"r²SCAN": [{"eV_higher": 0.78, "net_spin_moment_mu_B": 0, "new_bonds_angstrom": {"Si211–O257": 1.89, "O224–C283": 1.29, "O230–C283": 1.27, "O248–C283": 1.28}}]}}], "to_add_to_HSE06's_formation_energies_eV": {"with C from 4H-SiC that is in equilibrium with the element Si": 0.55, "with Si from amorphous SiO₂ that is in equilibrium with the element O": -8.58}, "charges_tried_and_not_held": {"HSE06": {"−1": "an electron lay in the stack's own empty states, wholly or in part"}, "r²SCAN": {"+4": "a hole lay in the stack's own filled states, wholly or in part", "+3": "a hole lay in the stack's own filled states, wholly or in part", "+2": "a hole lay in the stack's own filled states, wholly or in part", "+1": "a hole lay in the stack's own filled states, wholly or in part", "−1": "an electron lay in the stack's own empty states, wholly or in part"}}, "agreement_of_the_functionals": {"formation_energies_of_one_sign": "1 of 1"}, "run_times": ["r²SCAN relaxation in our DFT code, 12 runs (282 atoms): 48 to 1,179 s each on 16 vCPUs (AMD EPYC, Intel Xeon).", "search of the defect's forms with the learned potential PET-MAD, 2 runs (282 atoms): 290 to 493 s each on 16 vCPUs (AMD EPYC).", "r²SCAN single point with a search for lower states in our DFT code, 2 runs (282 atoms): 100 to 110 s each on 16 vCPUs (AMD EPYC).", "r²SCAN rough single points on the proposed forms in our DFT code, 4 runs (282 atoms): 83 to 420 s each on 16 vCPUs (AMD EPYC, Intel Xeon).", "relaxations with a learned potential, and not DFT, 2 runs (282 atoms): 8 to 11 s each on one shared H100.", "HSE06 relaxation in our DFT code, 3 runs (282 atoms): 221 to 812 s each on 16 vCPUs (AMD EPYC).", "HSE06 single point with a search for lower states in our DFT code (282 atoms): 29 s on one H200.", "HSE06 single point with a search for lower states in our DFT code (282 atoms): 1,051 s on 32 vCPUs (AMD EPYC).", "HISS single point with a search for lower states in our DFT code (282 atoms): 599 s on 32 vCPUs (AMD EPYC).", "HISS single point with a search for lower states in our DFT code (282 atoms): 53 s on one H200.", "TASK single point with a search for lower states in our DFT code, 2 runs (282 atoms): 84 to 309 s each on 16 vCPUs (AMD EPYC, Intel Xeon).", "HSE06 relaxation in our DFT code (564 atoms): 32 s on one H200.", "HSE06 relaxation in our DFT code (564 atoms): 34 s on one H100."]}